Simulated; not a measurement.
{"formula": "CaI2", "space_group": "P-3m1", "property": "band gap under pressure", "method": {"name": "r²SCAN+rVV10, from cells of slightly less and more volume with the shape and atoms relaxed, at 0 K", "program": "dft", "known_error": "In our tests of r²SCAN on nine mostly stiff crystals without moments, the gap's dE/d ln V was on average 1.0 eV from the measured one and its dE/dP 7 meV per GPa, though a soft crystal's error per GPa can be many times that."}, "notes": ["Its molecules, chains or layers are only weakly bound to one another, so the modulus, and any slope per GPa, is rough.", "The slopes leave out spin–orbit coupling, which can change them.", "The remaining notes are on the crystal's structure and ground state.", "The gap of a halide in r²SCAN+rVV10 is typically 25 to 35% too narrow, by our tests.", "With spin–orbit coupling a gap in r²SCAN+rVV10 is usually too narrow, so it needn't be nearer the real one than the gap without."], "caution": "The crystal's structure or ground state is in some doubt; see the notes after the results.", "structure": {"cell": {"a": 4.468, "c": 6.975}, "sites": [["Ca", "1a", 0, 0, 0], ["I", "2d", "1/3", "2/3", 0.254]], "relaxed_in": "r²SCAN+rVV10", "starting_structure": "a calculated one from the Materials Project"}, "values": {"gap_slope_with_pressure_meV_per_GPa": -252, "gap_slope_with_log_volume_eV": 3.41, "least_direct_gap_slope_with_log_volume_eV": 1.12, "hydrostatic_bulk_modulus_GPa": 13.5}, "ground_state": {"method": "r²SCAN+rVV10", "program": "dft", "energy_above_hull_meV_per_atom": 0, "band_gap_eV": 3.9, "band_gap_with_spin_orbit_eV": 3.62, "magnetic_order": "none"}, "notes_on_the_results": {"notes": ["With 2% less and more volume (steps of 0.02 in ln V), and the shape and atoms relaxed, the pressure changes by +0.29 and −0.25 GPa, which is a bulk modulus of 13.5 GPa. Each 1% of volume changes a by 0.23% and c by 0.55%.", "The r²SCAN+rVV10 gap changes by −70 meV when squeezed and by +66 meV when stretched, so dE/d ln V is 3.41 eV and dE/dP is −251.6 meV per GPa.", "The least direct gap changes by −24 meV when squeezed and by +21 meV when stretched, so its dE/d ln V is 1.12 eV and its dE/dP is −83.0 meV per GPa.", "The remaining notes are on the crystal's structure and ground state.", "Learned potentials relaxed some other structures of this formula and put them higher, and DFT didn't calculate them, so one may still be lower."]}, "run_times": {"this_property": ["r²SCAN+rVV10 relaxation in a fixed cell, 5 runs (3 atoms, 450 k-points): from 8 s (1 step) to 15 s (3 steps) on 4 vCPUs (AMD EPYC), summing to 57 s.", "r²SCAN+rVV10 single point with band energies, 3 runs (3 atoms, 100 k-points, bands at 48 k-points): 7 to 8 s each on 4 vCPUs (AMD EPYC), summing to 23 s.", "Together these used 5.3 vCPU-minutes."]}}